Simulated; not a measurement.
{"film": "amorphous In–Ga oxide (In:Ga = 1:1)", "defect": "one added H", "method": "Plane-wave PAW DFT in VASP 6.6.1, with the potentials In_d, Ga_d_GW, Zn, O and H, at 450 eV, in a periodic amorphous cell of about 72 metal atoms, made self-consistent at the one k-point (¼, ¼, ¼). Each run begins with a rough one in PBEsol, which in a charged cell gives a BRMIX warning, as it starts from neutral atoms. Every run is a single point at a structure that r²SCAN relaxed in our DFT code, in a cell that a learned potential had quenched. A defect's structure is a minimum from a search about one site. It needn't be the lowest there, nor its charge the stable one. The cell has one defect for about 100 O, and a uniform background cancels any charge. Its O are matched to the perfect film's by the least movement, which also names any vacant site, and a distance from the defect is from the nearest of that site and its H. r²SCAN and LAK are meta-GGAs, and HSE06 is a screened hybrid. A quadrupole coupling, as NMR sees it, is C_Q = eQV_zz/h, where V_zz is the largest principal value in size of the electric field gradient at the nucleus, with the atoms at rest and no spin. η is that tensor's asymmetry, from 0 to 1, and near 1 the sign of C_Q means little. Q is 2.85783 for ²H, −25.58 for ¹⁷O, 772 for ¹¹⁵In, 107 for ⁷¹Ga and 122 for ⁶⁷Zn, in mb (Pyykkö, Mol. Phys. 116, 1328, 2018), the last good to 8%. The cores are frozen, so their polarisation is left out. The atoms described are any H, any hydroxyl's O, the nearest metal to any H on metal and, where electrons are trapped, the nearby metal or pair of metals whose spheres gain most s electrons in r²SCAN. Beside an H, those must also match the metals that hold the electrons in our DFT code. If that leaves no O or no metal, the most changed one is added, which is that within 4 Å whose 1s level the defect moves most, up or down. In, Ga and Zn count as bonded to O within 2.65, 2.35 and 2.5 Å, and to H within 2.45, 2.2 and 2.25, and H to O within 1.3.", "film's_making": "The film is modelled by 8 cubic, periodic and stoichiometric cells of 180 atoms, with no surface and no hydrogen of their own. A learned potential cooled each from a melt, at 10 K/ps from 1,900 to 700 K, at no pressure. r²SCAN relaxed the cells to zero pressure, though a cube keeps a shear stress of about 1 GPa, and aged them: it put a vacancy (neutral, and +2) or a proton at each O, or a hydride beside each metal atom, relaxed, undid that and relaxed again, and kept any form that was over 0.04 eV lower with no O–O or metal–metal bond. A wider search can still find lower ones. A sputtered or ALD film isn't made so, and its structure may differ.", "known_errors": "Against PySCF's r²SCAN with all electrons in 11 small molecules, the gradients at In, Ga and Zn were on average 10 to 12% too small with the usual potentials, and 2 to 4% with semicore ones, which free the next s and p shells. With either they were about 4% too small at O, and 3% too large at H. In four cells of amorphous InGaZnO₄, semicore potentials raised In's by 10%, Ga's by 9% and Zn's by 4%. No value here is corrected for that. In five defects' cells with the usual potentials, a cutoff of 600 eV or four k-points moved an element's in r²SCAN by under 1% on average. No larger cell was tried, and no second code has repeated a film.", "lab_check": "Against seven measured couplings of Zn, Ga and O in crystalline oxides and hydroxides, r²SCAN's median miss was 20%, which misses our bar of 15%, LAK's 20% and HSE06's 18%. r²SCAN's were 20 to 26% too small at three Ga, 43% at the one Zn, and up to 17% too large at three O. With semicore potentials, which we tried afterwards, its median miss was 18%. We found none at In or H, or in a film.", "series": "Quadrupole couplings: added H atoms in amorphous In–Ga oxide (In:Ga = 1:1)", "cell": {"name": "cell 5, site 125", "atoms_with_no_defect": "In36 Ga36 O108", "side_Å": 13.21, "film's_density_g/cm³": 6.02}, "charge": "−1", "hydrogen_is": "H on metal", "atoms_within_4_Å_of_the_defect_or_described_below,_by_their_numbers_in_this_cell,_xyz_in_Å": "H 180: 0.00 0.00 0.00; In 5: 1.05 1.42 0.35; In 30: -1.10 -1.38 -1.17; O 91: -2.57 -0.17 -0.35; O 164: 0.90 -2.10 -1.25; O 169: -0.32 2.52 -0.96; O 170: 1.02 -1.95 1.67; O 145: 1.82 1.30 -1.91; O 154: 2.62 0.50 1.43; In 9: -0.15 1.28 -2.78; O 75: -1.58 -0.45 2.61; O 151: -1.16 -2.99 0.18; O 125: 0.39 2.28 2.26; O 149: -1.77 -0.02 -2.74; Ga 59: -2.96 -0.54 1.33; Ga 53: 0.01 -1.33 3.04; Ga 70: 2.75 -1.37 1.35; Ga 41: 0.73 -3.39 0.22; O 156: 3.55 -1.36 -0.32; Ga 60: -1.78 3.45 -0.28; O 98: 2.28 3.16 0.06; Ga 61: 1.48 -2.07 -2.96; O 135: 0.44 -0.79 -3.87", "about_this_form": ["This form came from a search for H on metal, which usually isn't the lowest at this charge: in r²SCAN a hydroxyl beside a metal–metal bond is often lower.", "The film doesn't go back once this defect is undone, so its changes include a lasting rearrangement."], "nuclei": [{"nucleus": "²H of atom 180", "is": "an H on metal", "neighbours_(and_how_many_O_each_metal_has)": "In at 1.80 Å (5 O), In at 2.12 Å (5 O); nearest O at 2.60 and 2.60 Å", "C_Q_MHz": {"r²SCAN": 0.066, "LAK": 0.069, "HSE06": 0.068}, "η": {"r²SCAN": 0.1, "LAK": 0.1, "HSE06": 0.11}}, {"nucleus": "¹⁷O of atom 169", "is": "the most changed O within 4 Å", "neighbours_(and_how_many_O_each_metal_has)": "Ga at 1.86 Å (4 O), In at 2.19 Å (5 O), In at 2.21 Å (6 O), In at 2.45 Å (6 O)", "from_the_defect_Å": 2.72, "in_the_perfect_film": "Ga at 1.83 Å (4 O), In at 2.08 Å (5 O), In at 2.22 Å (6 O)", "moved_from_there_Å": 0.87, "in_the_perfect_film_in_r²SCAN": {"C_Q_MHz": 5.4, "η": 0.43}, "C_Q_MHz": {"r²SCAN": -3.8, "LAK": -3.68, "HSE06": -3.9}, "η": {"r²SCAN": 0.49, "LAK": 0.47, "HSE06": 0.5}}, {"nucleus": "¹¹⁵In of atom 5", "is": "the nearest metal to an H on metal", "neighbours": "O at 2.12, 2.15, 2.19, 2.20 and 2.39 Å; H at 1.80 Å; nearest metal In at 3.27 Å", "from_the_defect_Å": 1.8, "in_the_perfect_film": "O at 2.08, 2.08, 2.08, 2.16 and 2.18 Å; nearest metal In at 3.30 Å", "moved_from_there_Å": 0.19, "in_the_perfect_film_in_r²SCAN": {"C_Q_MHz": -183, "η": 0.74}, "C_Q_MHz": {"r²SCAN": 273, "LAK": 271, "HSE06": 285}, "η": {"r²SCAN": 0.75, "LAK": 0.75, "HSE06": 0.74}}], "other_atoms_within_4_Å": {"columns": "the atom (and its neighbours), its distance from the defect in Å, C_Q in MHz in the perfect film in r²SCAN, the same here in r²SCAN, LAK and HSE06, and η here in r²SCAN", "rows": ["In 30 (5 O and 1 H, was 5 O) 2.12 281 -246 -244 -260 0.89", "O 91 (In2Ga) 2.60 5.57 4.98 4.55 5.25 0.44", "O 164 (InGa2) 2.60 5.02 5.33 5.03 5.51 0.43", "O 170 (Ga3) 2.76 5.21 5.97 5.63 6.16 0.52", "O 145 (In4, was In3) 2.94 4.68 -4.16 -3.89 -4.38 0.17", "O 154 (In2Ga) 3.03 5.97 4.96 4.61 5.18 0.40", "In 9 (6 O) 3.06 -201 -198 -197 -208 0.50", "O 75 (Ga3) 3.08 5.23 5.41 4.99 5.63 0.62", "O 151 (In2Ga) 3.21 2.50 2.84 2.61 2.94 0.74", "O 125 (InGa2) 3.23 5.15 5.13 4.75 5.39 0.23", "O 149 (In4) 3.26 1.52 2.00 1.95 2.05 0.79", "Ga 59 (4 O) 3.29 25.3 26.3 26.4 27.2 0.69", "Ga 53 (4 O) 3.32 -7.1 -8.5 -8.5 -8.8 0.70", "Ga 70 (4 O, was 5 O) 3.35 -16.8 -15.2 -15.3 -15.7 0.80", "Ga 41 (6 O) 3.48 13.1 -16.3 -16.4 -16.9 0.14", "O 156 (In2Ga) 3.81 5.10 5.39 5.01 5.68 0.23", "Ga 60 (4 O) 3.89 15.1 16.4 16.4 16.9 0.94", "O 98 (In3) 3.90 5.68 4.12 3.82 4.34 0.27", "Ga 61 (4 O) 3.90 -11.9 16.3 16.3 16.8 0.44", "O 135 (In3Ga) 3.97 2.62 2.58 2.42 2.74 0.43"]}, "run_times": ["r²SCAN ground state, with core levels and field gradients, in VASP, 2 runs (180 to 181 atoms): 537 to 792 s each on 16 vCPUs (AMD EPYC, Intel Xeon).", "LAK ground state, with core levels and field gradients, in VASP (181 atoms): 886 s on 16 vCPUs (AMD EPYC).", "HSE06 ground state, with core levels and field gradients, in VASP (181 atoms): 3,198 s on 16 vCPUs (AMD EPYC)."]}